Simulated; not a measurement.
{"material": "monolayer PdS₂ on NbSe₂", "family": "contacts to monolayer semiconductors", "design": {"channel": "PdS2", "contact": "NbSe2", "face": null}, "system": "monolayer PdS₂ on NbSe₂", "channel": "PdS₂", "contact": "NbSe₂", "contact_structure": "2H", "contact_face": "(0001)", "method": "One unstrained sheet on a slab of the contact, relaxed in r²SCAN+rVV10 by our DFT code, with 0.1 eV of Gaussian smearing, from a structure that the learned potential PET-MAD had chosen and relaxed. The free sheet's HSE06 band edges, with spin–orbit shifts from r²SCAN in VASP, are placed by the electrostatic potential at the sheet's innermost atoms. The values are the cells' weighted mean.", "check_against_measurements": {"summary": "Against published spectra of 18 monolayers on clean conductors (such as those of Bruix et al.), hole barriers were 0.20 eV off (root mean square, and 0.64 at worst), and the change from one channel to another 0.13 eV off, while three monolayer transistors' electron barriers (Xing et al. and Liu et al.) were 0.16 to 0.63 eV under the calculated ones. The change from one contact to another is much less sure: in those spectra it was 0.23 eV off, no better than predicting no change (0.20), and in devices, mostly of thicker flakes that were calculated as one sheet, it was 0.34 eV off against 0.42, a gain that rests on one laboratory's series, with only 5 of 14 large calculated changes measured at half their size or more. One more measured contact gave no result, as its relaxation didn't settle. A later comparison, with one spectrum each of MoSSe, WSSe, PtTe₂, phosphorene, arsenene and PbI₂ (such as that of Sakano et al.), was worse: their hole barriers were 0.38 eV off (0.73 for phosphorene), and a change of channel 0.41 eV, against 0.73 for predicting none. Beyond those, only the dichalcogenides of Mo and W, PtSe₂, InSe and GaSe were compared. The other properties, the metallic compounds and most of the other contacts weren't.", "properties": {"electron barrier": {"bar": "missed, with an error of 0.23 eV in a change of contact in spectra, against 0.20 for predicting no change, though it met the bar in devices and, over all the spectra, for a change of channel", "least_change_taken_as_resolved": "0.45 eV"}, "hole barrier": {"bar": "missed, with an error of 0.23 eV in a change of contact in spectra, against 0.20 for predicting no change, though it met the bar in devices and, over all the spectra, for a change of channel", "least_change_taken_as_resolved": "0.45 eV"}}, "failed": {"a barrier's change between two contacts, against spectra": "an error in a change of 0.23 eV, against a bar of 0.40 and 0.20 for predicting no change, though it beat that against devices"}}, "limits": "This is an ideal, clean and static contact to an undoped sheet, unlike a metal that is evaporated straight onto one. The free sheet's edges are moved rigidly, which leaves out the contact's screening of the gap and the mixing of their states. Barriers read from transistors can be far lower. Only pure Fe, Co and Ni have spin, and no charge density wave is looked for, though a contact's free top layer can relax into one. The sheet can shift one thin slab's work function by up to about 0.3 eV.", "definitions": "The electron barrier is the sheet's conduction edge less the Fermi level, and the hole barrier the Fermi level less its valence edge. The spacing is between the two facing planes of atoms. The work of separation parts the two without letting either relax.", "free_sheet": {"structure": "pentagonal", "lattice_A": [5.407, 5.526], "ionisation_energy_eV": 6.224, "electron_affinity_eV": 3.987}, "values": {"electron_barrier_eV": 1.49, "hole_barrier_eV": 0.747, "work_function_of_slab_underside_eV": 5.776, "vacuum_level_change_on_adding_sheet_eV": -0.272, "rigid_work_of_separation_J_per_m2": 0.292, "spacing_between_outer_planes_A": 3.139}, "cells": [{"contact_thickness": "2 layers", "contact_strains": [0.0295, -0.0155], "area_A2": 179.28, "weight": 0.755, "values": {"electron_barrier_eV": 1.508, "hole_barrier_eV": 0.729, "work_function_of_slab_underside_eV": 5.793, "vacuum_level_change_on_adding_sheet_eV": -0.271, "rigid_work_of_separation_J_per_m2": 0.288, "spacing_between_outer_planes_A": 3.137}, "largest_force_eV_per_A": 0.03, "structure_from_learned_potential": {"cell_A": [[5.407, 11.052, 0.0], [-10.814, 11.052, 0.0], [0.0, 0.0, 28.256]], "symbols": ["S", "S", "Pd", "Pd", "S", "S", "S", "S", "Pd", "Pd", "S", "S", "S", "S", "Pd", "Pd", "S", "S", "S", "S", "Pd", "Pd", "S", "S", "S", "S", "Pd", "Pd", "S", "S", "S", "S", "Pd", "Pd", "S", "S", "Se", "Se", "Se", "Se", "Se", "Se", "Se", "Se", "Se", "Se", "Se", "Se", "Se", "Se", "Se", "Se", "Se", "Nb", "Nb", "Nb", "Nb", "Nb", "Nb", "Nb", "Nb", "Nb", "Nb", "Nb", "Nb", "Nb", "Nb", "Nb", "Nb", "Nb", "Se", "Se", "Se", "Se", "Se", "Se", "Se", "Se", "Se", "Se", "Se", "Se", "Se", "Se", "Se", "Se", "Se", "Se", "Se", "Se", "Se", "Se", "Se", "Se", "Se", "Se", "Se", "Se", "Se", "Se", "Se", "Se", "Se", "Se", "Nb", "Nb", "Nb", "Nb", "Nb", "Nb", "Nb", "Nb", "Nb", "Nb", "Nb", "Nb", "Nb", "Nb", "Nb", "Nb", "Nb", "Se", "Se", "Se", "Se", "Se", "Se", "Se", "Se", "Se", "Se", "Se", "Se", "Se", "Se", "Se", "Se", "Se"], "positions_A": [[-8.775, 20.084, 21.106], [-7.174, 22.833, 21.127], [-6.627, 20.688, 20.436], [-3.935, 23.458, 20.51], [-6.079, 24.065, 19.852], [-4.454, 21.292, 19.845], [-8.765, 25.603, 21.199], [-7.158, 28.38, 21.188], [-6.63, 26.221, 20.506], [-3.933, 28.987, 20.456], [-6.099, 29.595, 19.86], [-4.478, 26.815, 19.856], [-8.765, 31.15, 21.242], [-7.182, 33.912, 21.181], [-6.634, 31.756, 20.517], [-3.924, 34.514, 20.504], [-6.078, 35.142, 19.908], [-4.49, 32.364, 19.847], [-3.397, 14.565, 21.175], [-1.811, 17.318, 21.256], [-1.233, 15.18, 20.568], [1.483, 17.939, 20.606], [-0.681, 18.542, 20.007], [0.926, 15.796, 19.962], [-3.415, 20.083, 21.196], [-1.8, 22.864, 21.226], [-1.245, 20.697, 20.606], [1.469, 23.457, 20.541], [-0.694, 24.04, 19.904], [0.906, 21.292, 19.972], [-3.386, 25.616, 21.17], [-1.78, 28.383, 21.104], [-1.236, 26.215, 20.486], [1.468, 28.976, 20.508], [-0.663, 29.58, 19.81], [0.921, 26.813, 19.856], [-5.94, 7.121, 16.652], [-7.218, 10.385, 16.76], [-8.517, 13.645, 16.766], [0.055, 0.003, 16.726], [-1.215, 3.259, 16.694], [-2.485, 6.479, 16.677], [-3.718, 9.719, 16.648], [-4.974, 12.992, 16.708], [-6.284, 16.241, 16.762], [1.008, 5.865, 16.693], [-0.26, 9.085, 16.665], [-1.52, 12.311, 16.642], [-2.752, 15.584, 16.698], [-4.046, 18.844, 16.762], [3.235, 8.459, 16.732], [1.97, 11.704, 16.693], [0.701, 14.914, 16.647], [-4.038, 7.758, 14.993], [-5.337, 11.023, 15.062], [-6.604, 14.267, 15.102], [-8.81, 11.668, 15.109], [0.733, 3.863, 15.076], [-0.578, 7.117, 15.02], [-1.822, 10.35, 14.981], [-3.088, 13.63, 15.024], [-4.378, 16.878, 15.098], [2.969, 6.468, 15.089], [1.674, 9.726, 15.045], [0.389, 12.951, 14.998], [-0.872, 16.207, 15.002], [-7.562, 8.429, 15.079], [-5.639, 20.11, 15.098], [3.898, 12.323, 15.055], [-2.789, 4.516, 15.014], [-5.995, 7.15, 13.378], [-7.255, 10.389, 13.424], [-8.503, 13.621, 13.436], [0.094, -0.029, 13.439], [-1.175, 3.229, 13.4], [-2.469, 6.473, 13.349], [-3.769, 9.746, 13.362], [-5.034, 12.992, 13.412], [-6.281, 16.226, 13.439], [1.054, 5.824, 13.418], [-0.222, 9.072, 13.363], [-1.531, 12.338, 13.346], [-2.818, 15.605, 13.386], [-4.066, 18.833, 13.434], [3.274, 8.425, 13.423], [2.002, 11.675, 13.379], [0.708, 14.927, 13.352], [-5.725, 9.102, 10.307], [-6.997, 12.352, 10.307], [-8.27, 15.603, 10.307], [0.318, 1.95, 10.307], [-0.954, 5.201, 10.307], [-2.226, 8.452, 10.307], [-3.499, 11.702, 10.307], [-4.771, 14.953, 10.307], [-6.043, 18.204, 10.307], [1.272, 7.802, 10.307], [0.0, 11.052, 10.307], [-1.272, 14.303, 10.307], [-2.544, 17.553, 10.307], [-9.224, 9.752, 10.307], [3.499, 10.402, 10.307], [2.226, 13.653, 10.307], [-4.453, 5.851, 10.307], [-4.135, 7.802, 8.661], [-5.407, 11.052, 8.661], [-6.679, 14.303, 8.661], [-8.906, 11.702, 8.661], [0.636, 3.901, 8.661], [-0.636, 7.151, 8.661], [-1.908, 10.402, 8.661], [-3.181, 13.653, 8.661], [-4.453, 16.903, 8.661], [2.862, 6.501, 8.661], [1.59, 9.752, 8.661], [0.318, 13.002, 8.661], [-0.954, 16.253, 8.661], [-7.633, 8.452, 8.661], [-5.725, 20.154, 8.661], [3.817, 12.352, 8.661], [-2.862, 4.551, 8.661], [-5.725, 9.102, 7.0], [-6.997, 12.352, 7.0], [-8.27, 15.603, 7.0], [0.318, 1.95, 7.0], [-0.954, 5.201, 7.0], [-2.226, 8.452, 7.0], [-3.499, 11.702, 7.0], [-4.771, 14.953, 7.0], [-6.043, 18.204, 7.0], [1.272, 7.802, 7.0], [0.0, 11.052, 7.0], [-1.272, 14.303, 7.0], [-2.544, 17.553, 7.0], [-9.224, 9.752, 7.0], [3.499, 10.402, 7.0], [2.226, 13.653, 7.0], [-4.453, 5.851, 7.0]]}, "structure_after_dft": {"cell_A": [[5.407, 11.052, 0.0], [-10.814, 11.052, 0.0], [0.0, 0.0, 28.256]], "symbols": ["S", "S", "Pd", "Pd", "S", "S", "S", "S", "Pd", "Pd", "S", "S", "S", "S", "Pd", "Pd", "S", "S", "S", "S", "Pd", "Pd", "S", "S", "S", "S", "Pd", "Pd", "S", "S", "S", "S", "Pd", "Pd", "S", "S", "Se", "Se", "Se", "Se", "Se", "Se", "Se", "Se", "Se", "Se", "Se", "Se", "Se", "Se", "Se", "Se", "Se", "Nb", "Nb", "Nb", "Nb", "Nb", "Nb", "Nb", "Nb", "Nb", "Nb", "Nb", "Nb", "Nb", "Nb", "Nb", "Nb", "Nb", "Se", "Se", "Se", "Se", "Se", "Se", "Se", "Se", "Se", "Se", "Se", "Se", "Se", "Se", "Se", "Se", "Se", "Se", "Se", "Se", "Se", "Se", "Se", "Se", "Se", "Se", "Se", "Se", "Se", "Se", "Se", "Se", "Se", "Se", "Nb", "Nb", "Nb", "Nb", "Nb", "Nb", "Nb", "Nb", "Nb", "Nb", "Nb", "Nb", "Nb", "Nb", "Nb", "Nb", "Nb", "Se", "Se", "Se", "Se", "Se", "Se", "Se", "Se", "Se", "Se", "Se", "Se", "Se", "Se", "Se", "Se", "Se"], "positions_A": [[-8.749, 20.026, 21.014], [-7.154, 22.771, 21.035], [-6.609, 20.633, 20.335], [-3.918, 23.402, 20.442], [-6.054, 24.015, 19.766], [-4.427, 21.236, 19.771], [-8.731, 25.546, 21.143], [-7.129, 28.322, 21.119], [-6.611, 26.17, 20.426], [-3.913, 28.936, 20.361], [-6.084, 29.55, 19.779], [-4.459, 26.757, 19.777], [-8.732, 31.101, 21.201], [-7.166, 33.858, 21.118], [-6.617, 31.709, 20.447], [-3.9, 34.47, 20.438], [-6.053, 35.108, 19.861], [-4.479, 32.324, 19.778], [-3.384, 14.51, 21.12], [-1.818, 17.255, 21.235], [-1.222, 15.134, 20.531], [1.507, 17.897, 20.586], [-0.66, 18.503, 20.028], [0.934, 15.765, 19.942], [-3.418, 20.026, 21.16], [-1.806, 22.809, 21.214], [-1.243, 20.651, 20.61], [1.486, 23.407, 20.499], [-0.686, 23.981, 19.884], [0.899, 21.246, 19.958], [-3.376, 25.56, 21.113], [-1.773, 28.33, 21.027], [-1.23, 26.161, 20.434], [1.484, 28.922, 20.454], [-0.64, 29.52, 19.727], [0.926, 26.762, 19.802], [-6.002, 7.076, 16.712], [-7.277, 10.32, 16.781], [-8.58, 13.599, 16.783], [0.005, -0.041, 16.687], [-1.274, 3.217, 16.65], [-2.502, 6.434, 16.668], [-3.756, 9.664, 16.629], [-5.016, 12.936, 16.706], [-6.346, 16.176, 16.735], [0.971, 5.812, 16.678], [-0.292, 9.031, 16.683], [-1.564, 12.262, 16.655], [-2.812, 15.541, 16.669], [-4.098, 18.823, 16.765], [3.159, 8.424, 16.759], [1.912, 11.638, 16.709], [0.633, 14.84, 16.673], [-4.146, 7.651, 15.012], [-5.443, 10.956, 15.066], [-6.678, 14.155, 15.094], [-8.81, 11.64, 15.103], [0.691, 3.831, 15.055], [-0.565, 7.106, 15.004], [-1.834, 10.311, 14.988], [-3.124, 13.562, 15.025], [-4.454, 16.901, 15.086], [2.943, 6.483, 15.073], [1.609, 9.672, 15.024], [0.377, 12.877, 14.995], [-0.865, 16.222, 15.017], [-7.577, 8.352, 15.076], [-5.755, 20.02, 15.089], [3.781, 12.25, 15.035], [-2.931, 4.49, 15.012], [-6.049, 7.11, 13.344], [-7.31, 10.329, 13.412], [-8.559, 13.576, 13.413], [0.053, -0.067, 13.466], [-1.239, 3.198, 13.419], [-2.507, 6.442, 13.37], [-3.809, 9.692, 13.403], [-5.072, 12.938, 13.418], [-6.336, 16.163, 13.455], [1.017, 5.778, 13.401], [-0.27, 9.031, 13.328], [-1.575, 12.291, 13.345], [-2.861, 15.566, 13.426], [-4.112, 18.821, 13.425], [3.209, 8.4, 13.38], [1.936, 11.625, 13.34], [0.632, 14.867, 13.338], [-5.725, 9.102, 10.353], [-6.997, 12.352, 10.353], [-8.27, 15.603, 10.353], [0.318, 1.95, 10.353], [-0.954, 5.201, 10.353], [-2.226, 8.452, 10.353], [-3.499, 11.702, 10.353], [-4.771, 14.953, 10.353], [-6.043, 18.204, 10.353], [1.272, 7.802, 10.353], [0.0, 11.052, 10.353], [-1.272, 14.303, 10.353], [-2.544, 17.553, 10.353], [-9.224, 9.752, 10.353], [3.499, 10.402, 10.353], [2.226, 13.653, 10.353], [-4.453, 5.851, 10.353], [-4.135, 7.802, 8.706], [-5.407, 11.052, 8.706], [-6.679, 14.303, 8.706], [-8.906, 11.702, 8.706], [0.636, 3.901, 8.706], [-0.636, 7.151, 8.706], [-1.908, 10.402, 8.706], [-3.181, 13.653, 8.706], [-4.453, 16.903, 8.706], [2.862, 6.501, 8.706], [1.59, 9.752, 8.706], [0.318, 13.002, 8.706], [-0.954, 16.253, 8.706], [-7.633, 8.452, 8.706], [-5.725, 20.154, 8.706], [3.817, 12.352, 8.706], [-2.862, 4.551, 8.706], [-5.725, 9.102, 7.042], [-6.997, 12.352, 7.042], [-8.27, 15.603, 7.042], [0.318, 1.95, 7.042], [-0.954, 5.201, 7.042], [-2.226, 8.452, 7.042], [-3.499, 11.702, 7.042], [-4.771, 14.953, 7.042], [-6.043, 18.204, 7.042], [1.272, 7.802, 7.042], [0.0, 11.052, 7.042], [-1.272, 14.303, 7.042], [-2.544, 17.553, 7.042], [-9.224, 9.752, 7.042], [3.499, 10.402, 7.042], [2.226, 13.653, 7.042], [-4.453, 5.851, 7.042]]}}, {"contact_thickness": "2 layers", "contact_strains": [-0.0094, -0.0337], "area_A2": 149.4, "weight": 0.245, "values": {"electron_barrier_eV": 1.436, "hole_barrier_eV": 0.801, "work_function_of_slab_underside_eV": 5.723, "vacuum_level_change_on_adding_sheet_eV": -0.273, "rigid_work_of_separation_J_per_m2": 0.301, "spacing_between_outer_planes_A": 3.144}, "largest_force_eV_per_A": 0.035, "structure_from_learned_potential": {"cell_A": [[-10.814, 5.526, 0.0], [-5.407, -11.052, 0.0], [0.0, 0.0, 28.4]], "symbols": ["S", "S", "Pd", "Pd", "S", "S", "S", "S", "Pd", "Pd", "S", "S", "S", "S", "Pd", "Pd", "S", "S", "S", "S", "Pd", "Pd", "S", "S", "S", "S", "Pd", "Pd", "S", "S", "Se", "Se", "Se", "Se", "Se", "Se", "Se", "Se", "Se", "Se", "Se", "Se", "Se", "Se", "Se", "Nb", "Nb", "Nb", "Nb", "Nb", "Nb", "Nb", "Nb", "Nb", "Nb", "Nb", "Nb", "Nb", "Nb", "Nb", "Se", "Se", "Se", "Se", "Se", "Se", "Se", "Se", "Se", "Se", "Se", "Se", "Se", "Se", "Se", "Se", "Se", "Se", "Se", "Se", "Se", "Se", "Se", "Se", "Se", "Se", "Se", "Se", "Se", "Se", "Nb", "Nb", "Nb", "Nb", "Nb", "Nb", "Nb", "Nb", "Nb", "Nb", "Nb", "Nb", "Nb", "Nb", "Nb", "Se", "Se", "Se", "Se", "Se", "Se", "Se", "Se", "Se", "Se", "Se", "Se", "Se", "Se", "Se"], "positions_A": [[-26.918, -10.843, 21.348], [-25.337, -8.092, 21.35], [-24.783, -10.233, 20.647], [-22.081, -7.471, 20.693], [-24.24, -6.858, 20.078], [-22.637, -9.608, 20.005], [-26.95, -5.337, 21.38], [-25.346, -2.553, 21.4], [-24.795, -4.712, 20.743], [-22.078, -1.945, 20.707], [-24.238, -1.34, 20.116], [-22.648, -4.104, 20.114], [-21.538, -10.853, 21.265], [-19.931, -8.104, 21.339], [-19.378, -10.248, 20.638], [-16.674, -7.48, 20.711], [-18.819, -6.883, 20.072], [-17.206, -9.646, 20.068], [-21.513, -5.323, 21.369], [-19.907, -2.546, 21.289], [-19.378, -4.715, 20.66], [-16.686, -1.948, 20.598], [-18.84, -1.334, 19.962], [-17.23, -4.12, 19.998], [-16.139, -5.305, 21.331], [-14.545, -2.543, 21.31], [-13.978, -4.706, 20.7], [-11.268, -1.96, 20.687], [-13.415, -1.359, 20.017], [-11.816, -4.118, 20.061], [0.002, 0.006, 16.851], [-3.253, -1.063, 16.811], [-3.953, -4.376, 16.896], [-4.689, -7.709, 16.896], [-5.758, 1.126, 16.814], [-6.474, -2.168, 16.862], [-7.203, -5.503, 16.871], [-7.934, -8.83, 16.864], [-8.296, 3.325, 16.828], [-9.006, 0.048, 16.866], [-9.721, -3.283, 16.904], [-10.46, -6.615, 16.899], [-11.531, 2.266, 16.828], [-12.234, -1.057, 16.882], [-12.993, -4.393, 16.874], [-1.904, 0.395, 15.151], [-5.174, -0.728, 15.126], [-5.878, -4.036, 15.193], [-6.607, -7.359, 15.188], [-7.687, 1.483, 15.138], [-8.415, -1.821, 15.191], [-9.142, -5.144, 15.205], [-9.845, -8.441, 15.166], [-10.206, 3.705, 15.13], [-10.928, 0.389, 15.171], [-11.645, -2.93, 15.208], [-12.367, -6.24, 15.184], [-2.651, -2.933, 15.154], [-3.364, -6.242, 15.21], [-14.913, -4.029, 15.183], [0.013, 0.043, 13.458], [-3.233, -1.078, 13.458], [-3.97, -4.409, 13.492], [-4.681, -7.697, 13.501], [-5.753, 1.145, 13.456], [-6.503, -2.203, 13.48], [-7.215, -5.497, 13.51], [-7.924, -8.802, 13.475], [-8.27, 3.354, 13.462], [-9.013, 0.013, 13.474], [-9.734, -3.291, 13.508], [-10.449, -6.588, 13.489], [-11.535, 2.231, 13.463], [-12.262, -1.085, 13.508], [-12.974, -4.382, 13.505], [-1.322, -1.474, 10.384], [-4.566, -2.579, 10.384], [-5.287, -5.894, 10.384], [-6.008, -9.21, 10.384], [-7.089, -0.368, 10.384], [-7.81, -3.684, 10.384], [-8.531, -7.0, 10.384], [-3.845, 0.737, 10.384], [-9.612, 1.842, 10.384], [-10.333, -1.474, 10.384], [-11.054, -4.789, 10.384], [-6.368, 2.947, 10.384], [-12.857, 0.737, 10.384], [-13.578, -2.579, 10.384], [-14.298, -5.894, 10.384], [-1.922, 0.368, 8.7], [-5.167, -0.737, 8.7], [-5.888, -4.052, 8.7], [-6.608, -7.368, 8.7], [-7.69, 1.474, 8.7], [-8.411, -1.842, 8.7], [-9.132, -5.158, 8.7], [-9.853, -8.473, 8.7], [-10.213, 3.684, 8.7], [-10.934, 0.368, 8.7], [-11.655, -2.947, 8.7], [-12.376, -6.263, 8.7], [-2.643, -2.947, 8.7], [-3.364, -6.263, 8.7], [-14.899, -4.052, 8.7], [-1.322, -1.474, 7.0], [-4.566, -2.579, 7.0], [-5.287, -5.894, 7.0], [-6.008, -9.21, 7.0], [-7.089, -0.368, 7.0], [-7.81, -3.684, 7.0], [-8.531, -7.0, 7.0], [-3.845, 0.737, 7.0], [-9.612, 1.842, 7.0], [-10.333, -1.474, 7.0], [-11.054, -4.789, 7.0], [-6.368, 2.947, 7.0], [-12.857, 0.737, 7.0], [-13.578, -2.579, 7.0], [-14.298, -5.894, 7.0]]}, "structure_after_dft": {"cell_A": [[-10.814, 5.526, 0.0], [-5.407, -11.052, 0.0], [0.0, 0.0, 28.4]], "symbols": ["S", "S", "Pd", "Pd", "S", "S", "S", "S", "Pd", "Pd", "S", "S", "S", "S", "Pd", "Pd", "S", "S", "S", "S", "Pd", "Pd", "S", "S", "S", "S", "Pd", "Pd", "S", "S", "Se", "Se", "Se", "Se", "Se", "Se", "Se", "Se", "Se", "Se", "Se", "Se", "Se", "Se", "Se", "Nb", "Nb", "Nb", "Nb", "Nb", "Nb", "Nb", "Nb", "Nb", "Nb", "Nb", "Nb", "Nb", "Nb", "Nb", "Se", "Se", "Se", "Se", "Se", "Se", "Se", "Se", "Se", "Se", "Se", "Se", "Se", "Se", "Se", "Se", "Se", "Se", "Se", "Se", "Se", "Se", "Se", "Se", "Se", "Se", "Se", "Se", "Se", "Se", "Nb", "Nb", "Nb", "Nb", "Nb", "Nb", "Nb", "Nb", "Nb", "Nb", "Nb", "Nb", "Nb", "Nb", "Nb", "Se", "Se", "Se", "Se", "Se", "Se", "Se", "Se", "Se", "Se", "Se", "Se", "Se", "Se", "Se"], "positions_A": [[-26.888, -10.85, 21.287], [-25.323, -8.111, 21.286], [-24.77, -10.237, 20.552], [-22.065, -7.47, 20.612], [-24.228, -6.85, 20.027], [-22.623, -9.602, 19.91], [-26.933, -5.354, 21.359], [-25.337, -2.558, 21.379], [-24.787, -4.711, 20.716], [-22.058, -1.943, 20.658], [-24.223, -1.336, 20.094], [-22.654, -4.092, 20.079], [-21.536, -10.862, 21.179], [-19.928, -8.112, 21.269], [-19.372, -10.253, 20.583], [-16.654, -7.481, 20.676], [-18.789, -6.893, 20.008], [-17.193, -9.651, 20.053], [-21.49, -5.332, 21.294], [-19.887, -2.558, 21.208], [-19.365, -4.721, 20.572], [-16.676, -1.953, 20.503], [-18.832, -1.339, 19.864], [-17.214, -4.13, 19.917], [-16.132, -5.304, 21.281], [-14.555, -2.55, 21.262], [-13.972, -4.705, 20.664], [-11.252, -1.964, 20.644], [-13.404, -1.364, 19.977], [-11.812, -4.116, 20.014], [-0.017, -0.088, 16.819], [-3.284, -1.159, 16.746], [-3.982, -4.458, 16.892], [-4.706, -7.77, 16.927], [-5.781, 1.05, 16.83], [-6.508, -2.278, 16.806], [-7.225, -5.587, 16.861], [-7.965, -8.889, 16.875], [-8.31, 3.238, 16.826], [-9.032, -0.012, 16.887], [-9.73, -3.357, 16.868], [-10.473, -6.693, 16.921], [-11.559, 2.171, 16.808], [-12.271, -1.106, 16.864], [-13.008, -4.476, 16.818], [-1.935, 0.392, 15.148], [-5.26, -0.765, 15.11], [-5.879, -4.186, 15.163], [-6.601, -7.459, 15.181], [-7.687, 1.388, 15.129], [-8.471, -1.802, 15.167], [-9.167, -5.257, 15.2], [-9.904, -8.525, 15.161], [-10.202, 3.566, 15.124], [-10.92, 0.277, 15.139], [-11.658, -2.945, 15.194], [-12.344, -6.362, 15.177], [-2.658, -3.058, 15.128], [-3.417, -6.324, 15.187], [-14.984, -4.038, 15.18], [-0.005, -0.051, 13.492], [-3.258, -1.158, 13.487], [-3.99, -4.493, 13.454], [-4.706, -7.769, 13.462], [-5.773, 1.084, 13.424], [-6.526, -2.301, 13.492], [-7.248, -5.593, 13.5], [-7.957, -8.861, 13.464], [-8.285, 3.272, 13.454], [-9.027, -0.039, 13.418], [-9.744, -3.378, 13.532], [-10.463, -6.67, 13.464], [-11.553, 2.153, 13.443], [-12.296, -1.146, 13.486], [-12.996, -4.467, 13.551], [-1.322, -1.474, 10.433], [-4.566, -2.579, 10.433], [-5.287, -5.894, 10.433], [-6.008, -9.21, 10.433], [-7.089, -0.368, 10.433], [-7.81, -3.684, 10.433], [-8.531, -7.0, 10.433], [-3.845, 0.737, 10.433], [-9.612, 1.842, 10.433], [-10.333, -1.474, 10.433], [-11.054, -4.789, 10.433], [-6.368, 2.947, 10.433], [-12.857, 0.737, 10.433], [-13.578, -2.579, 10.433], [-14.298, -5.894, 10.433], [-1.922, 0.368, 8.753], [-5.167, -0.737, 8.753], [-5.888, -4.052, 8.753], [-6.608, -7.368, 8.753], [-7.69, 1.474, 8.753], [-8.411, -1.842, 8.753], [-9.132, -5.158, 8.753], [-9.853, -8.473, 8.753], [-10.213, 3.684, 8.753], [-10.934, 0.368, 8.753], [-11.655, -2.947, 8.753], [-12.376, -6.263, 8.753], [-2.643, -2.947, 8.753], [-3.364, -6.263, 8.753], [-14.899, -4.052, 8.753], [-1.322, -1.474, 7.056], [-4.566, -2.579, 7.056], [-5.287, -5.894, 7.056], [-6.008, -9.21, 7.056], [-7.089, -0.368, 7.056], [-7.81, -3.684, 7.056], [-8.531, -7.0, 7.056], [-3.845, 0.737, 7.056], [-9.612, 1.842, 7.056], [-10.333, -1.474, 7.056], [-11.054, -4.789, 7.056], [-6.368, 2.947, 7.056], [-12.857, 0.737, 7.056], [-13.578, -2.579, 7.056], [-14.298, -5.894, 7.056]]}}], "notes_on_the_results": {"notes": ["in the first cell, the contact's top layer has distorted, by up to 0.10 Å, as in a charge density wave that fits this cell or by the sheet's pull, while the slab's bottom was held flat, so the barriers and the step in the vacuum level include any change that this makes in the contact", "in the second cell, the contact's top layer has distorted, by up to 0.11 Å, as in a charge density wave that fits this cell or by the sheet's pull, while the slab's bottom was held flat, so the barriers and the step in the vacuum level include any change that this makes in the contact"]}, "run_times": ["starting structure from the learned potential PET-MAD, 2 runs (120 to 138 atoms): 38 to 84 s each on 16 vCPUs (AMD EPYC).", "r²SCAN+rVV10 relaxation in our DFT code, 2 runs (120 to 138 atoms): 2,564 to 3,601 s each on 60 vCPUs (AMD EPYC, Intel Xeon).", "r²SCAN+rVV10 single point in our DFT code, 2 runs (120 to 138 atoms): 408 to 689 s each on 60 vCPUs (AMD EPYC, Intel Xeon).", "r²SCAN+rVV10 single points on the whole and its two parts in our DFT code (138 atoms): 338 s on 60 vCPUs (AMD EPYC).", "r²SCAN+rVV10 single points on the whole and its two parts in our DFT code (120 atoms): 151 s on 60 vCPUs (AMD EPYC)."]}